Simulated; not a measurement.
{"film": "RuAl", "face": "RuAl(110)", "precursor": "RuH2(PF3)4", "co_reactants": ["Al(CH3CH(CH2)CH3)3"], "abbreviations": {"CH3CH(CH2)CH3": "isobutyl, C4H9"}, "about": "A calculated cycle of thermal atomic layer deposition (ALD), in growth on one face of the film itself, so it says nothing of nucleation on another material. Its values are calculated, and use a measurement only where they say so. The precursor and the process may never have been tried, and volatility wasn't calculated. * marks an adsorbed species, (g) a gas and (s) a solid. Formulas show which atoms are joined, and no multiple bonds.", "caveat": "In rev-vdW-DF2's tests of this slab with Cl, CO and an adatom, a finer k-mesh than the energies' moved an energy of adsorption by up to 0.007 eV (0.4%), a wider cell (where the site was the same) by 0.01 eV (0.6%), and more held layers by 0.05 eV (2.7%), where the percentages are of those energies' mean size. The clean slab has no moment in rev-vdW-DF2, but r²SCAN+rVV10 has a magnetic state that is 1 meV an atom lower, which isn't used.", "series": ["Thermal ALD on RuAl(110) with Al(CH3CH(CH2)CH3)3, in which the metal's precursor changes", "Thermal ALD on RuAl(110) from RuH2(PF3)4, in which the co-reactant changes", "Thermal ALD from RuH2(PF3)4 and Al(CH3CH(CH2)CH3)3, in which the film or its face changes"], "conditions": "RuH2(PF3)4 at 10 Pa for 2 s, then Al(CH3CH(CH2)CH3)3 at 100 Pa for 10 s, each followed by 5 s in vacuum.", "method": {"slab": "The slab was cut from the crystal at rev-vdW-DF2's lattice (a = 2.993 Å), and is 6.3 Å thick, with its lowest 50% of atoms held and Al and Ru outermost. In rev-vdW-DF2 its surface energy is 42% above that of the lowest face that was tried, (100), at chemical potentials midway between those of the film's equilibria with its two neighbouring solids.", "dft": "Plane-wave PAW DFT in our DFT code. Each adsorbed fragment and each step was calculated alone on a slab about 11 to 14 Å wide. Learned potentials proposed poses and paths, and rev-vdW-DF2 gave the structures and the adsorbates' harmonic vibrations. r²SCAN+rVV10, optB88-vdW and RPBE are single points on those. optB88-vdW is close kin to rev-vdW-DF2, so their agreement shows little. RPBE has no dispersion, and can leave a molecule unbound on those structures, which acts as a false barrier to its landing, so its kinetics means little for bulky precursors. r²SCAN+rVV10 would make this slab a magnet, so for states with a moment it ran without spin, and rev-vdW-DF2's change with spin was added. ", "network": "The steps were listed by rule: the loss of each ligand, the scissions of small fragments, chosen transfers of H and of ligands, and the ways to volatile products. A step outside that list may be faster. A metal complex or silane that any of our cycles doses is taken only in the pose in which it lands, even where a step makes it on the face. Some have a form that is lower by 0.2 to about 2 eV, so such a step can be far too slow. A larger ligand breaks down only by the one or two routes that a rough search with the learned potential PET-MAD found easiest, and takes H in one order. That choice matters: for one Ru precursor, adding other cycles' carbon fragments cut the growth 7 to 600 times, and the precursor's own deposition thousands of times. The co-reactant by itself runs on all this cycle's steps, which depend on the precursor's ligands, so its own deposit, and whether growth counts as self-limited, can differ greatly between cycles on one face.", "rates": "Harmonic transition-state theory, on the adsorbates' own modes less a saddle's lowest, with those under 50 cm⁻¹ raised to that, and ideal gases with their full entropy. There's no tunnelling, and equivalent paths count once. Diffusion and a molecule's landing in its adsorbed state are assumed to have no barrier. An atom joins or leaves a solid, with no barrier, as a bare adatom. On a flat face a lone one usually lies well above the solid, so the last ligand may leave more easily at a real step or island. A metal atom can also do so with one of the face's O, as at a kink, and in a further run with one halogen. Either can give etching, which may or may not be real. Where DFT's layers of a compound film's own elements, or of Al or Zn, gather into islands, atoms also pass straight between those and the solids, which can speed etching as well as growth, though a step's values are a lone adatom's. Other atoms first have to leave theirs.", "simulation": "Our own mean-field rate equations, with 15 sites a nm² and nothing fitted to measurements, ran from the clean face for up to 100 cycles. Residues can go on building up for thousands, so even a growth that isn't marked as still changing may later fall, or stop. By-products never return, one with a metal, Si or B but no C or H leaves no faster than its vapour pressure in that functional allows (where it isn't also a reactant, and the calculated solids and 100 Pa of O2 can make it up; RPBE's is often many powers of ten above the others', and can give false etching), and the face keeps its structure. In a cycle, residues stay on top and block the face, and a solid that their chemical potentials favour is only noted. The precursor was also run by itself, on the steps that all its cycles on this face share, and once more with its metal's carbides, nitrides, oxides and phosphides free to grow and one atomic layer of the film within reach. Any carbon of its own can also become graphite, with no barrier, in a third such run, and in no other. In those three its own O, and its N except on a nitride, are crowded as its other fragments are. No other solid has a surface of its own, so the model can miss the growth of an oxide that ends a real window. The cycles ended sooner only where they repeated exactly, or were very slow to integrate. Any others are marked as still changing if their deposit varied by over 5% plus 0.005 atoms a nm² in the last 30, unless they swing. A swing's mean can depend on the time steps. The metal and each calculated compound of the film's two elements can grow, with no barrier to nucleation or to mixing, though a bare metal atom reaches a compound only through its pure solid, and one atomic layer of the earlier film can react in each cycle, or in the whole of a reactant's run by itself. Many windows rest on that depth. Bare foreign adatoms that are under 1e-20 a site name no solid, unless the face also holds islands of them, or bare carbon chains.", "crowding": "A fragment's binding weakens as in DFT's layers of it, or of one with the same two or more atoms other than H, and steeply beyond the densest, which a small cell can make too sharp for a large ligand. Any other, and NH3, is raised by the layer's spreading pressure times its van der Waals footprint, and if it's volatile by at most its binding. Any attraction in DFT's layers is left out, unless single atoms gather into islands. A gas with a calculated vapour pressure counts as volatile above 1e-4 Pa, a sharp switch that can itself start or stop the growth. Only this cycle's own layers lend their curves, so another cycle on this face may crowd the same fragment differently. A molecule that may lie on top of the layer takes almost no room, so one that evaporates slowly can pile up past a layer. A metal complex's saddle is raised as its reactants are, and any other by the mean of its two sides. There are no hydrogen bonds between unlike species, so NH3 and H2O are hindered too much. In 5678 of our rev-vdW-DF2 calculations of a fragment or a saddle in a layer of another, made after this rule was chosen, the mean rise was 0.52 eV, and 0.80 eV by this rule, whose mean error was 0.50 eV (77% of the rises' mean size). 40% of those layers were of O, CO, Cl or F, and 75% on pure metals. A full layer can jam, since a step's products need their whole size in it, which can give a false lack of growth. Growth can be very sensitive to those sizes: making one residue 7% smaller cut one cycle's a hundredfold, and giving fragments that differ only in H their own sizes, in place of one, moved some onsets by over 200 K, in several functionals alike. The model also assumes that H crowds only H, that bare metal atoms crowd only each other, that a co-reactant's own O, N, halogen, Si, B, Al or Zn species crowd only each other (but for O beside a halide or oxide precursor), and that all the rest crowd each other. In DFT's layers those groups do crowd each other. The assumption stands in for a real layer's defects and for reactions on top of it, so the groups' amounts can add up to more than a real face holds. One further run has a single group. Where a layer was calculated in two cells, and its lone fragment binds more strongly in the wider one than in the narrower, that gain is left out, as is any smaller repulsion."}, "checks_against_measurements": ["This model missed our pass mark against published processes (70% of each outcome right, and temperatures within 50 K, better than guessing their median and 75% in order). So did an earlier version, whose cases guided its changes. It ran at its own doses, on flat faces, and is fitted to no case, but wasn't built blind to any. Growth counted, self-limited or not, at any temperature that the paper tried, unless one foreign solid stayed favoured. The figures are rev-vdW-DF2's. Its new cases are too few for a pass. Of 6 processes that grew the metal, it grew it in 3, but all of those are just old cases with one more dose. In 6 that grew an oxide or a nitride, it grew no metal, but nothing else either. For 7 precursors, its temperatures of decomposition were a mean 219 K from the published ones (42% of the absolute temperature; +162 K with its sign), or 120 K (23%; +40 K) if their carbon can become graphite, against 85 K for guessing their median. Many of the published ones are only upper bounds, and one is disputed. On the old cases, which are no test of the changes, it grew the metal in 19 of the 24 that did (RPBE in 4, and rev-vdW-DF2 in 2 if every adsorbate crowds every other), and wrongly in 3 of the 11 that didn't. It was off by 78 K (16%; +58 K) in 18 lowest reported temperatures of growth, against 47 K for guessing, and by 267 K (50%; +255 K) in 8 of decomposition, or 126 K (24%; +37 K) with graphite, against 86 K. Temperatures outside 50 to 650 °C count as those ends, and without graphite 9 of the 15 precursors didn't decompose below 650 °C. Most of the processes that grew the metal burn the ligands of Ru, Rh or Ir, and none confirms the model's growth from a chloride, or of a silicide or an aluminide.", "The model also missed our pass mark on published processes for Co, Cu, Ni, Pt, W and four nitrides, with no silicide or aluminide among them. They were listed beforehand, but the model was then changed after runs on closely related cycles, and a few weren't calculated. In rev-vdW-DF2 it grew the metal in 13 of 15 that did (7 if every adsorbate crowds every other, and 4 in RPBE), though two of those were only a Cu precursor's own decomposition. The count stayed at 13 until more of nitrogen's steps were added, which made it 14, but that came after these results had been seen, so the gain is no test. It grew the metal in just 2 of 12 more that had been set aside as poorer tests. It grew a conducting nitride in 2 of 10 that did, and only from 450 °C. Of 28 that gave an oxide, another nitride or nothing, it wrongly grew the conductor in 11 (4 with that crowding), and nothing in 14. With O₂ or O₃ as the only co-reactant, all 12 processes of Co, Cu, Ni and W really gave oxides, but it gave the metal in 7. It was off by a mean 122 K (23% of the absolute temperature; +89 K with its sign) in 11 lowest reported temperatures of growth, most of all on the nitrides, against 79 K for guessing their median. In 11 temperatures of decomposition, many only bounds and none on Cu or Ni, it was off by 264 K (51%; +264 K), or 135 K (26%; +84 K) with graphite, against 66 K. Those figures count as 650 °C the 2 that didn't grow below that, and the 7 that didn't decompose (1 with graphite).", "Against the tabulated enthalpies of 26 whole reactions of 12 precursors (halides, carbonyls and RuO₄), for each molecule of precursor, the mean absolute error was 1.57 eV (47% of the mean size) in rev-vdW-DF2, 1.59 (47%) in r²SCAN+rVV10, 1.94 (57%) in optB88-vdW and 1.76 (52%) in RPBE. Every one was too far uphill in every method, so the methods' spread doesn't show this error. VASP repeated three of them in all but RPBE, and was a further 0.05 to 0.36 eV uphill (2% to 13% of the error). In rev-vdW-DF2, 93 differences between them of over 0.3 eV (5.1 on average) were 15% off, and 95% had the right sign. So rev-vdW-DF2 missed our pass mark (0.5 eV and 15%). For 3 that burn two precursors' ligands, the mean absolute error was 5.53 eV (8.9% of the mean size) in rev-vdW-DF2, 4.46 (7.1%) in r²SCAN+rVV10, 5.67 (9.1%) in optB88-vdW and 4.88 (7.8%) in RPBE. So rev-vdW-DF2 missed our pass mark (the same).", "Against 15 barriers of small molecules on Ru, Rh, Ir and NiAl, derived from measurements (three are those of functionals that match molecular beams, one of them RPBE), the mean absolute error was 0.41 eV (46% of the mean size) in rev-vdW-DF2, 0.50 (55%) in r²SCAN+rVV10, 0.35 (39%) in optB88-vdW and 0.16 (18%) in RPBE. On average rev-vdW-DF2 put the 7 from the gas 0.56 eV (77%) too low, the 5 splittings on the surface 0.29 eV (31%) too low and the 3 recombinations 0.28 eV (22%) too high. In rev-vdW-DF2, 29 differences between them of over 0.2 eV (0.87 on average) were 58% off, and 86% had the right sign. So rev-vdW-DF2 missed our pass mark (0.2 eV and 25%, with differences under 50% off and 85% right in sign). RPBE met it. Trends between faces are barely tested. No measured case had a halogen, a precursor or a large ligand, or was on Mo or a silicide.", "Against 9 binding energies of H, O and small molecules on Ru, Rh and Ir, derived from measurements, the mean absolute error was 0.33 eV (29% of the mean size) in rev-vdW-DF2, 0.49 (43%) in r²SCAN+rVV10, 0.33 (29%) in optB88-vdW and 0.29 (25%) in RPBE. In rev-vdW-DF2, all of them were too strong. RPBE's error is mostly that of NH₃ and two alkanes, which it binds too weakly or not at all. In rev-vdW-DF2, 7 differences between them of over 0.2 eV (0.61 on average) were 25% off, and 100% had the right sign. So rev-vdW-DF2 missed our pass mark (0.2 eV and 25%, with differences under 50% off and 85% right in sign). Trends between faces are barely tested. No measured case had a halogen, a precursor or a large ligand, or was on Mo or a compound."], "this_network": {"fragments": 70, "steps": {"with a saddle": 87, "with no saddle on their lowest proposed path": 1, "with an estimated top": 4, "dropped, since a fragment of theirs falls apart by itself": 1, "left out for want of a value": 1}, "layers": 13, "left_out": ["RuH2(PF3)4* + H* → RuH(PF3)4* + H2*"]}, "how_steps_are_given": "Each functional's list is the reaction energy and the barrier (electronic, in eV), and log10 of the rate constant per second at 200, 300 and 400 °C. All are for the bare face, and count from reactants that lie apart, so crowding changes them. A rate is the constant times each reactant's coverage, and a landing's is for one site at its dose's pressure. The bonds and the prefactor are rev-vdW-DF2's, and the prefactor goes with the electronic barrier at 300 °C. The lists of fastest steps rank only scissions, chosen transfers and desorption, and not additions or most other reverse steps, which may be faster.", "cycle": {"simulation": "rev-vdW-DF2's at 150 °C", "outcome": "unlimited growth, off the film's composition, with solid AlF3 favoured; the precursor by itself deposits more if its residues can form Ru2P", "its last cycle's balance for each Ru atom, to two figures, without traces but with side reactions, which an endless supply of gas can make huge": "RuH2(PF3)4(g) → Ru(s) + 4 PF3(g) + H2(g)", "route": "One closed route along that cycle's net flows, for one unit of Ru. Others run beside it, so its net reaction needn't be the balance. On balance this route takes up no Al(CH3CH(CH2)CH3)3.", "net": {"reaction": "RuH2(PF3)4(g) → Ru(s) + 4 PF3(g) + H2(g)", "electronic energy, and free energy at 200, 300 and 400 °C with each gas at 1 bar, in eV": {"rev-vdW-DF2": [2.13, -1.07, -1.68, -2.27], "r²SCAN+rVV10": [3.19, -0.01, -0.61, -1.21], "optB88-vdW": [2.1, -1.1, -1.7, -2.29], "RPBE": [1.66, -1.54, -2.14, -2.73]}, "agreement": "The functionals agree on the sign at 300 °C, where they differ by up to 1.53 eV, or 100% of its mean size.", "by_other_methods": {"about": "Enthalpy at 298 K, partly from measurement. The gases and the solid's free atoms are in each method, in Gaussians, with rev-vdW-DF2's vibrations. The atoms condense by their elements' measured enthalpies of sublimation (CRC Handbook, 2000), and a compound forms from its elements in rev-vdW-DF2. It has no spin–orbit coupling, whose lowering of a heavy atom would put deposition further downhill. No rate or simulation uses it. Against the tabulated enthalpies of 12 reductions of gaseous halides and oxides by H₂, the mean absolute error was 0.46 eV (20% of the mean size) in ωB97M-V, 0.55 (23%) in ωB97M(2) and 0.35 (15%) in CCSD(T). So ωB97M-V missed our pass mark (0.5 eV and 15%). On the 26 reactions by which the slabs' methods were checked, the mean absolute error was 0.72 eV (21% of the mean size) in ωB97M-V, 0.85 (25%) in ωB97M(2) and 0.32 (9.4%) in CCSD(T). On the 3 that burn ligands, the mean absolute error was 1.68 eV (2.7% of the mean size) in ωB97M-V, 1.68 (2.7%) in ωB97M(2) and 0.32 (2.1%) in CCSD(T) (on the 1 that gave a value). No scored case had Rh or Ir.", "enthalpy_at_25_°C_eV": {"CCSD(T)": 2.31, "ωB97M-V": 1.9, "ωB97M(2)": 2.57}}}, "doses": [{"dose": "RuH2(PF3)4", "sum": "RuH2(PF3)4(g) → Ru(s) + 4 PF3(g) + H2(g)", "steps": [{"step": "RuH2(PF3)4(g) → RuH2(PF3)4*", "rev-vdW-DF2": [-1.18, 0.0, 3.6, 3.5, 3.5], "r²SCAN+rVV10": [-1.47, 0.0, 3.6, 3.5, 3.5], "optB88-vdW": [-1.32, 0.0, 3.6, 3.5, 3.5], "RPBE": [0.35, 0.35, -5.4, -4.7, -4.2]}, {"step": "RuH2(PF3)4* → RuH(PF3)4* + H*", "note": "In DFT further bonds parted beyond its top.", "rev-vdW-DF2": [-2.06, 0.0, 13.0, 13.1, 13.1], "r²SCAN+rVV10": [-2.56, 0.0, 13.0, 13.1, 13.1], "optB88-vdW": [-1.88, 0.0, 12.9, 12.9, 12.9], "RPBE": [-1.22, 0.15, 11.2, 11.5, 11.7], "bonds_at_the_saddle": "Ru–H 1.89 Å", "log10_prefactor": 13.1}, {"step": "RuH(PF3)4* → Ru(PF3)4* + H*", "rev-vdW-DF2": [-0.45, 0.23, 10.6, 11.0, 11.3], "r²SCAN+rVV10": [-0.46, 0.24, 10.5, 10.9, 11.3], "optB88-vdW": [-0.43, 0.22, 10.6, 11.0, 11.3], "RPBE": [-0.47, 0.23, 10.5, 11.0, 11.3], "bonds_at_the_saddle": "Ru–H 2.43 Å", "log10_prefactor": 13.0}, {"step": "Ru(PF3)4* → Ru(PF3)3* + PF3*", "rev-vdW-DF2": [-0.76, 0.46, 8.0, 8.9, 9.5], "r²SCAN+rVV10": [-0.7, 0.55, 7.0, 8.1, 8.8], "optB88-vdW": [-0.78, 0.42, 8.4, 9.2, 9.7], "RPBE": [-1.2, 0.32, 9.4, 10.0, 10.5], "bonds_at_the_saddle": "Ru–P 2.91 Å", "log10_prefactor": 12.9}, {"step": "Ru(PF3)3* → Ru(PF3)2* + PF3*", "rev-vdW-DF2": [-0.62, 0.17, 11.0, 11.3, 11.6], "r²SCAN+rVV10": [-0.62, 0.26, 10.1, 10.6, 10.9], "optB88-vdW": [-0.58, 0.14, 11.3, 11.6, 11.8], "RPBE": [-0.74, 0.06, 12.2, 12.3, 12.4], "bonds_at_the_saddle": "Ru–P 3.66 Å", "log10_prefactor": 12.8}, {"step": "Ru(PF3)2* → Ru(PF3)* + PF3*", "rev-vdW-DF2": [-0.19, 0.44, 7.7, 8.5, 9.1], "r²SCAN+rVV10": [-0.05, 0.48, 7.3, 8.2, 8.8], "optB88-vdW": [-0.18, 0.42, 7.9, 8.7, 9.2], "RPBE": [-0.23, 0.41, 8.0, 8.7, 9.3], "bonds_at_the_saddle": "Ru–P 2.98 Å", "log10_prefactor": 12.4}, {"step": "Ru(PF3)* → Ru* + PF3*", "rev-vdW-DF2": [-0.58, 9.1, 9.6, 10.0], "r²SCAN+rVV10": [-0.65, 0.16, 10.5, 10.8, 11.0], "optB88-vdW": [-0.55, 9.1, 9.6, 10.0], "RPBE": [-0.46, 0.35, 8.5, 9.1, 9.6], "bonds_at_the_saddle": "Ru–P 3.11 Å", "log10_prefactor": 12.2}, {"step": "PF3* → PF3(g)", "times": "4", "rev-vdW-DF2": [2.05, 2.05, -4.4, -0.8, 1.7], "r²SCAN+rVV10": [2.42, 2.42, -8.3, -4.0, -1.0], "optB88-vdW": [2.02, 2.02, -4.1, -0.5, 1.9], "RPBE": [1.5, 1.5, 1.5, 4.1, 5.8], "log10_prefactor": 17.3}, {"step": "2 H* → H2*, with no saddle by assumption", "note": "Many starts of H2* fell apart as they relaxed on the learned potential PET-MAD, so the simulation lets it split and rejoin with no saddle, beside any path that has one. DFT didn't test that.", "reaction_energy_eV": {"rev-vdW-DF2": 0.52, "r²SCAN+rVV10": 0.66, "optB88-vdW": 0.5, "RPBE": 0.49}}, {"step": "H2* → H2(g)", "rev-vdW-DF2": [0.78, 0.78, 6.4, 7.8, 8.7], "r²SCAN+rVV10": [0.94, 0.94, 4.7, 6.4, 7.5], "optB88-vdW": [0.69, 0.69, 7.4, 8.6, 9.4], "RPBE": [0.56, 0.56, 8.7, 9.7, 10.4], "log10_prefactor": 14.7}, {"step": "Ru* → Ru(s)", "reaction_energy_eV": {"rev-vdW-DF2": -1.53, "r²SCAN+rVV10": -1.58, "optB88-vdW": -1.46, "RPBE": -1.42}}]}]}, "competing_reactions": {"fastest_steps_of_each_reactant_and_ligand": {"RuH2(PF3)4*": [{"step": "RuH2(PF3)4* → RuH(PF3)4* + H*", "values": "as above"}, {"step": "RuH2(PF3)4* → RuH2(PF3)3* + PF3*", "note": "Its top isn't a converged saddle, but is held where a learned potential's was.", "rev-vdW-DF2": [-2.78, 9.4, 10.0, 10.3], "r²SCAN+rVV10": [-3.04, 0.28, 9.5, 10.0, 10.4], "optB88-vdW": [-2.63, 0.31, 9.2, 9.8, 10.2], "RPBE": [-2.5, 0.53, 6.8, 7.8, 8.5], "log10_prefactor": 12.5}, {"step": "RuH2(PF3)4* → RuH2(PF3)4(g)", "rev-vdW-DF2": [1.18, 1.18, 5.7, 7.9, 9.4], "r²SCAN+rVV10": [1.47, 1.47, 2.7, 5.4, 7.2], "optB88-vdW": [1.32, 1.32, 4.3, 6.7, 8.3], "RPBE": [-0.35, 0.0, 13.0, 13.1, 13.1], "log10_prefactor": 18.3}], "Al(CH3CH(CH2)CH3)3*": [{"step": "Al(CH3CH(CH2)CH3)3* → Al(CH3CH(CH2)CH3)2* + CH3CH(CH2)CH3*", "rev-vdW-DF2": [-0.38, 0.17, 12.3, 12.6, 12.8], "r²SCAN+rVV10": [-0.48, 0.23, 11.7, 12.1, 12.3], "optB88-vdW": [-0.22, 0.18, 12.2, 12.5, 12.7], "RPBE": [-0.51, 0.1, 13.0, 13.1, 13.1], "bonds_at_the_saddle": "Al–C 3.21 Å", "log10_prefactor": 14.0}, {"step": "Al(CH3CH(CH2)CH3)3* → Al(CH3CH(CH2)CH3)3(g)", "rev-vdW-DF2": [2.67, 2.67, -8.9, -3.8, -0.3], "r²SCAN+rVV10": [3.06, 3.06, -13.0, -7.2, -3.2], "optB88-vdW": [2.66, 2.66, -8.8, -3.8, -0.3], "RPBE": [0.14, 0.14, 13.0, 13.1, 13.1], "log10_prefactor": 19.6}], "PF3*": [{"step": "PF3* → PF2* + F*", "rev-vdW-DF2": [-0.51, 0.63, 6.7, 7.8, 8.6], "r²SCAN+rVV10": [-0.46, 0.7, 5.9, 7.2, 8.1], "optB88-vdW": [-0.5, 0.59, 7.1, 8.2, 8.9], "RPBE": [-0.27, 0.76, 5.2, 6.6, 7.6], "bonds_at_the_saddle": "P–F 2.36 Å", "log10_prefactor": 13.3}, {"step": "PF3* → PF3(g)", "values": "as above"}], "CH3CH(CH2)CH3*": [{"step": "CH3CH(CH2)CH3* → CH3C(CH2)CH3* + H*", "rev-vdW-DF2": [-0.44, 0.09, 13.0, 13.0, 13.1], "r²SCAN+rVV10": [-0.46, 0.09, 12.9, 13.0, 13.0], "optB88-vdW": [-0.42, 0.11, 12.7, 12.8, 12.9], "RPBE": [-0.34, 0.13, 12.5, 12.6, 12.7], "bonds_at_the_saddle": "C–H 1.53 Å", "log10_prefactor": 13.8}]}, "the_precursor_alone": {"about": "One dose and purge of the precursor on the clean face at 400 °C, in rev-vdW-DF2's simulation.", "gases_given_off_less_taken_up_per_nm2": {"RuH2(PF3)4(g)": -1.5, "H2(g)": 1.5, "PF3(g)": 1.4, "AlF3(g)": 0.56, "AlF(g)": 0.5}, "left_on_each_nm2": {"P*": 4.4, "AlF*": 3.4, "AlF3*": 1.6, "AlF2*": 1.4}, "one_of_its_routes": "RuH2(PF3)4(g) → Ru(s) + 4 PF3(g) + H2(g)", "steps": [{"step": "RuH2(PF3)4(g) → RuH2(PF3)4*", "values": "as above"}, {"step": "RuH2(PF3)4* → RuH(PF3)4* + H*", "values": "as above"}, {"step": "RuH(PF3)4* → Ru(PF3)4* + H*", "values": "as above"}, {"step": "Ru(PF3)4* → Ru(PF3)3* + PF3*", "values": "as above"}, {"step": "Ru(PF3)3* → Ru(PF3)2* + PF3*", "values": "as above"}, {"step": "Ru(PF3)2* → Ru(PF3)* + PF3*", "values": "as above"}, {"step": "Ru(PF3)* → Ru* + PF3*", "values": "as above"}, {"step": "PF3* → PF3(g)", "times": "4", "values": "as above"}, {"step": "2 H* → H2*, with no saddle by assumption", "values": "as above"}, {"step": "H2* → H2(g)", "values": "as above"}, {"step": "Ru* → Ru(s)", "values": "as above"}]}, "by_thermodynamics": {"about": "Each reactant's most favourable overall reaction by itself or with the film, whatever its rate, among the calculated solids and this network's gases, by rev-vdW-DF2's free energy at 300 °C.", "RuH2(PF3)4": {"reaction": "4 RuAl(s) + RuH2(PF3)4(g) → 4 AlF3(s) + Ru2P(s) + 3 RuP(s) + H2(g)", "electronic energy, and free energy at 200, 300 and 400 °C with each gas at 1 bar, in eV": {"rev-vdW-DF2": [-18.77, -17.83, -17.64, -17.43], "r²SCAN+rVV10": [-20.15, -19.21, -19.02, -18.82], "optB88-vdW": [-19.85, -18.91, -18.72, -18.51], "RPBE": [-14.56, -13.62, -13.42, -13.22]}, "agreement": "The functionals agree on the sign at 300 °C, where they differ by up to 5.60 eV, or 33% of its mean size."}, "Al(CH3CH(CH2)CH3)3": {"reaction": "2 RuAl(s) + Al(CH3CH(CH2)CH3)3(g) → Ru2Al3(s) + 21/4 C(s) + 27/4 CH4(g)", "electronic energy, and free energy at 200, 300 and 400 °C with each gas at 1 bar, in eV": {"rev-vdW-DF2": [-3.47, -7.3, -8.0, -8.69], "r²SCAN+rVV10": [-3.66, -7.48, -8.19, -8.87], "optB88-vdW": [-3.37, -7.19, -7.9, -8.58], "RPBE": [-3.77, -7.59, -8.3, -8.98]}, "agreement": "The functionals agree on the sign at 300 °C, where they differ by up to 0.40 eV, or 5% of its mean size."}}, "decomposition_in_the_gas": {"method": "Single points in Gaussian bases in our DFT code, on PBE0-D3(BJ) structures, for the single steps that a search with the learned potential OrbMol-v2 found likeliest. Saddles have transition-state theory's rates, and bonds that break without one a ceiling, from rejoining at every collision. The rates are for 10 Pa of the vapour in 100 Pa of N2, and are forward ones alone, so less is lost where the products rejoin. Surfaces, chains and routes of several steps aren't counted, and can be far faster. Against 5 measured rates of silanes' and aluminium alkyls' eliminations at high pressure, the rates were off by a mean factor of 18.1 in ωB97M-V, 19.8 in PBE0-D3(BJ) and 86.0 in r²SCAN-D4. As free-energy barriers, in ωB97M-V, 8 differences between them of over 0.2 eV (0.68 on average) were 29% off, and 100% had the right sign. So ωB97M-V missed our pass mark (tenfold, with differences under 50% off and 85% right in sign). No transition metal's rate was checked, nor the slowing at low pressure. These rates aren't in the simulation.", "RuH2(PF3)4": {"fastest_at_400_°C": "RuH2(PF3)4 → RuH2(PF3)3 + PF3", "log10 of a ceiling on the calculated channels' forward rate per second at 200, 300 and 400 °C": {"ωB97M-V": [-0.7, 2.8, 5.2], "PBE0-D3(BJ)": [-0.5, 2.6, 4.9], "r²SCAN-D4": [-0.1, 2.9, 5.0], "ωB97M(2)": [-1.4, 1.9, 4.3], "CCSD(T)": [-1.1, 2.2, 4.7]}}, "Al(CH3CH(CH2)CH3)3": {"fastest_at_400_°C": "Al(CH3CH(CH2)CH3)3 → AlH(CH3CH(CH2)CH3)2 + CH3C(CH2)CH3", "doubts": ["Some of these results are doubtful; see the notes after them."], "log10 of the calculated channels' forward rate per second at 200, 300 and 400 °C": {"ωB97M-V": [1.4, 3.6, 5.1], "PBE0-D3(BJ)": [2.2, 4.3, 5.7], "r²SCAN-D4": [3.6, 5.4, 6.4], "ωB97M(2)": [1.1, 3.3, 4.9], "CCSD(T)": [1.1, 3.3, 4.9]}, "notes_on_the_results": {"doubts": ["This molecule is one of the check's. At 140 °C and high pressure, ωB97M-V's rate for single molecules is 280 times too fast."]}}}}, "simulated_growth": {"about": "Simulated every 25 °C. Growth is the metal's atoms a nm² in the last cycle, and counts from 0.15. It's unlimited, as in chemical vapour deposition, if it's over 30 or if a dose of the precursor by itself still deposits over a quarter as much after 200 to 1,900 s of it, on the shared steps, which lack any traps or routes that this cycle's add. That deposit may then still be changing, by tenfold or more. What one reactant deposits otherwise is named at about that share, and etching is a net loss of the metal. Such rates assume an endless supply of gas. Self-limited growth needn't be saturated, since the cycle may clear the residues that stop a reactant by itself. A window is where growth is self-limited, the metal's share of the deposit is within 9 at.% of the film's, the precursor doesn't go on depositing with its residues, and no foreign solid is named. One is named only if it's favoured at the end of every dose (in unlimited growth, of the precursor's), among the elements and the incomplete set of compounds, nearly all binary, that were calculated. The face also has to hold over one atom a nm² of each of its foreign elements, even if only in whole ligands, so a solid may be favoured within a window too. Of several, the one that gains most for each of its atoms is named, though another may be more stable. All four functionals put every checked deposition from a halide, a carbonyl or RuO4 too far uphill, by about half of its enthalpy's mean size, so a lack of growth, or etching, may be false even where they agree.", "doubt": "Any metal from the precursor by itself grows at this compound face's rates, though it would soon cover the face, so such growth may be false.", "rev-vdW-DF2": {"outcomes": {"50 to 100 °C": "no growth of RuAl, with solid AlF3 favoured", "125 °C": "no growth of RuAl, with solid AlF3 favoured; the precursor by itself deposits more if its residues can form Ru2P", "150 to 325 °C": "unlimited growth, off the film's composition, with solid AlF3 favoured; the precursor by itself deposits more if its residues can form Ru2P", "350 to 400 °C": "no growth of RuAl, with solid C favoured; the precursor by itself deposits more if its residues can form Ru2P", "425 to 450 °C": "no growth of RuAl, with solid C favoured; the co-reactant by itself, from the clean face, goes on depositing its own metal; the precursor by itself deposits more if its residues can form Ru2P", "475 to 650 °C": "the cycles deposit an excess of the co-reactant's metal, with solid C favoured; the co-reactant by itself, from the clean face, goes on depositing its own metal; the precursor by itself deposits more if its residues can form Ru2P"}, "°C": [100, 150, 200, 250, 300, 350, 400], "Ru in a cycle": [0.0058, 0.19, 0.36, 0.36, 0.36, 0, 0], "Al in a cycle": [0, 0, 0, 0, 0, 1.0, 0.099], "Ru from the precursor alone": [0, 0.13, 0.34, 0.35, 0.38, 0.41, 0.41], "the same if its residues can form solids": [0.11, 0.33, 0.41, 0.51, 0.58, 0.6, 0.62], "atoms from Al(CH3CH(CH2)CH3)3 alone, in one dose after a long exposure of the clean face": [0, 0, 0.028, 0.023, 0.022, 0.03, 0.11], "still_changing_in_the_last_cycle": "325 to 400 °C", "earlier_cycles_that_did_grow_where_the_last_doesn't,_if_ten_or_more": {"350 °C": 52}, "at_125_°C_where_the_cycles_give_no_growth": {"left_on_each_nm2": {"PF*": 6.5, "AlF3*": 4.5, "PF2*": 1.1, "H*": 0.85}, "most_limiting_step": "PF3* → PF3(g), in the dose and purge of RuH2(PF3)4. Its barrier on the bare face is 2.05 eV. Made ten times faster both ways, it raises the growth a few cycles later from 0.053 to 0.21, the most of 13 tried that pile up no residue. Over the last 20 of 200 more cycles the mean growth is 0.21 with that haste, and 0.053 without."}}, "r²SCAN+rVV10": {"outcomes": {"50 to 150 °C": "no growth of RuAl, with solid AlF3 favoured", "175 to 200 °C": "no growth of RuAl, with solid AlF3 favoured; the co-reactant by itself, from the clean face, goes on depositing its own metal; the precursor by itself deposits more if its residues can form Ru2P", "225 to 425 °C": "unlimited growth, off the film's composition, with solid AlF3 favoured; the precursor by itself deposits more if its residues can form Ru2P", "450 to 475 °C": "unlimited growth, off the film's composition, with solid AlF3 favoured; the co-reactant by itself, from the clean face, goes on depositing its own metal; the precursor by itself deposits more if its residues can form Ru2P", "500 to 525 °C": "no growth of RuAl, with solid C favoured; the co-reactant by itself, from the clean face, goes on depositing its own metal; the precursor by itself deposits more if its residues can form Ru2P", "550 to 650 °C": "the cycles deposit an excess of the co-reactant's metal, with solid C favoured; the co-reactant by itself, from the clean face, goes on depositing its own metal; the precursor by itself deposits more if its residues can form Ru2P"}, "°C": [100, 150, 200, 250, 300, 350, 400], "Ru in a cycle": [0, 0.0051, 0.073, 0.36, 0.45, 0.51, 0.54], "Al in a cycle": [0, 0, 0, 0, 0, 0, 0], "Ru from the precursor alone": [0, 0, 0.057, 0.34, 0.41, 0.45, 0.49], "the same if its residues can form solids": [0.0067, 0.079, 0.36, 0.44, 0.59, 0.84, 1.1], "atoms from Al(CH3CH(CH2)CH3)3 alone, in one dose after a long exposure of the clean face": [0, 0, 0.15, 0.029, 0.018, 0.021, 0.029], "still_changing_in_the_last_cycle": "475 to 550 °C", "at_200_°C_where_the_cycles_give_no_growth": {"left_on_each_nm2": {"PF*": 6.5, "AlF3*": 4.5, "H*": 1.9, "PF2*": 0.97}, "most_limiting_step": "PF3* → PF3(g), in the dose and purge of RuH2(PF3)4. Its barrier on the bare face is 2.42 eV. Made ten times faster both ways, it raises the growth a few cycles later from 0.073 to 0.25, the most of 12 tried that pile up no residue. Over the last 20 of 200 more cycles the mean growth is 0.24 with that haste, and 0.072 without."}}, "optB88-vdW": {"outcomes": {"50 to 75 °C": "no growth of RuAl, with solid AlF3 favoured", "100 to 125 °C": "no growth of RuAl, with solid AlF3 favoured; the precursor by itself deposits more if its residues can form RuP", "150 to 350 °C": "unlimited growth, off the film's composition, with solid AlF3 favoured; the precursor by itself deposits more if its residues can form RuP", "375 °C": "the cycles deposit an excess of the co-reactant's metal, with solid C favoured; the precursor by itself deposits more if its residues can form RuP", "400 to 425 °C": "no growth of RuAl, with solid C favoured; the co-reactant by itself, from the clean face, goes on depositing its own metal; the precursor by itself deposits more if its residues can form RuP", "450 to 650 °C": "the cycles deposit an excess of the co-reactant's metal, with solid C favoured; the co-reactant by itself, from the clean face, goes on depositing its own metal; the precursor by itself deposits more if its residues can form RuP"}, "°C": [100, 150, 200, 250, 300, 350, 400], "Ru in a cycle": [0.032, 0.27, 0.39, 0.36, 0.34, 0.34, 0], "Al in a cycle": [0, 0, 0, 0, 0, 0, 0.81], "Ru from the precursor alone": [0.01, 0.25, 0.38, 0.37, 0.37, 0.37, 0.38], "the same if its residues can form solids": [0.2, 0.37, 0.47, 0.59, 0.64, 0.63, 0.63], "atoms from Al(CH3CH(CH2)CH3)3 alone, in one dose after a long exposure of the clean face": [0, 0, 0.12, 0.032, 0.026, 0.049, 0.38], "still_changing_in_the_last_cycle": "375 to 425 °C", "at_125_°C_where_the_cycles_give_no_growth": {"left_on_each_nm2": {"PF*": 6.8, "AlF3*": 4.7, "PF2*": 0.66, "F*": 0.23}, "most_limiting_step": "PF3* → PF3(g), in the dose and purge of RuH2(PF3)4. Its barrier on the bare face is 2.02 eV. Made ten times faster both ways, it raises the growth a few cycles later from 0.15 to 0.35, the most of 13 tried that pile up no residue. Over the last 20 of 200 more cycles the mean growth is 0.34 with that haste, and 0.15 without."}}, "RPBE": {"outcomes": {"50 to 125 °C": "no growth of RuAl", "150 °C": "no growth of RuAl, with solid Al4C3 favoured", "175 °C": "the cycles deposit an excess of the co-reactant's metal, with solid Al4C3 favoured", "200 to 600 °C": "no growth of RuAl, with solid C favoured", "625 to 650 °C": "no growth of RuAl, with solid C favoured; the co-reactant by itself, from the clean face, goes on depositing its own metal"}, "°C": [100, 150, 200, 250, 300, 350, 400], "Ru in a cycle": [0, 0, 0, 0, 0, 0, 0], "Al in a cycle": [0, 0.37, 0.0097, 0.0062, 0.0085, 0.012, 0.025], "Ru from the precursor alone": [0, 0, 0, 0, 0, 0, 0], "still_changing_in_the_last_cycle": "125, 200, 450 to 500 and 550 to 650 °C", "at_400_°C_where_the_cycles_give_no_growth": {"left_on_each_nm2": {"Al*": 14, "C*": 4.0, "Al(CH3CH(CH2)CH3)*": 1.3}, "most_limiting_step": "RuH2(PF3)4* → RuH(PF3)4* + H*, in the dose and purge of RuH2(PF3)4. Its barrier on the bare face is 0.15 eV. Made ten times faster both ways, it raises the growth a few cycles later from 7.3e-06 to 6.8e-05, the most of 29 tried that pile up no residue. Over the last 20 of 200 more cycles the mean growth is 4.1e-05 with that haste, and 4.3e-06 without."}}, "rev-vdW-DF2, if every adsorbate crowds every other": {"50 to 325 °C": "no growth of RuAl, with solid AlF3 favoured", "350 to 400 °C": "no growth of RuAl, with solid RuP favoured; the precursor by itself deposits more if its residues can form Ru2P", "425 °C": "no growth of RuAl, with solid C favoured; the precursor by itself deposits more if its residues can form Ru2P", "450 to 650 °C": "no growth of RuAl, with solid RuP favoured; the precursor by itself deposits more if its residues can form Ru2P"}}, "one_simulated_cycle": {"about": "Cycle 100 of rev-vdW-DF2's simulation at 150 °C, on each nm². Only the largest amounts are given.", "doses": [{"dose": "RuH2(PF3)4", "gases_given_off_less_taken_up": {"PF3(g)": 0.73, "RuH2(PF3)4(g)": -0.19, "H2(g)": 0.088}, "left_after_its_purge": {"PF*": 6.5, "AlF3*": 4.5, "PF2*": 1.0, "AlF*": 0.74, "H*": 0.63, "F*": 0.07}, "change_in_solids": {"Ru(s)": 0.16, "RuAl(s)": 0.033}}, {"dose": "Al(CH3CH(CH2)CH3)3", "gases_given_off_less_taken_up": {"H2(g)": 0.11, "PF3(g)": 0.044}, "left_after_its_purge": {"PF*": 6.6, "AlF3*": 4.5, "PF2*": 0.92, "AlF*": 0.8, "H*": 0.42, "F*": 0.13}, "change_in_solids": {"Ru(s)": 0.033, "RuAl(s)": -0.033}}]}, "simulated_window_up_to_400_°C": {"rev-vdW-DF2": "none", "r²SCAN+rVV10": "none", "optB88-vdW": "none", "RPBE": "none", "agreement": "No functional has one.", "rev-vdW-DF2, if every adsorbate crowds every other": "none", "rev-vdW-DF2, if the steps whose tops weren't found have no barrier": "none"}}